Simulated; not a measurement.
{"material": "amorphous Si₅₂Ge₄₈ oxide", "family": "silicate glasses and oxynitrides", "design": {"base": "Si", "second": "Ge", "second_percent": 48, "third": null, "third_percent": 0, "fourth": null, "fourth_percent": 0, "nitrogen": 0}, "nominal_atomic_percent": {"Ge": 16.0, "O": 66.67, "Si": 17.33}, "method": "The learned potential PET-MAD-S 1.6 cooled 6 melts of about 100 atoms (starting temperature 3900 to 4400 K) at 87 to 96 K/ps, with its pressure corrected to DFT's, to 45% of their starting temperature, and then to 300 K in a few ps. r²SCAN+rVV10 then relaxed each glass's atoms and volume at 0 K. Springs kept the hot anions from pairing. So fast a quench leaves more disorder than a real glass has, and the composition may really crystallise or unmix. VASP then calculated the cells in r²SCAN+rVV10 at one k-point, without spin. A cell counts as relaxed if no force is over 0.15 eV/Å. A learned potential proposes how the ions follow a strain or a field, and directions in which it slides are pinned. That can leave one cell's modulus a fifth too high. The moduli are Voigt's averages, an upper bound. Neighbours are counted within 1.32 times the cation's usual distance to its three nearest anions, and their means are over the cations. The mean bond length averages each kind of bond's median. The formation energy is from the elements' crystals and molecules, whose runs had their own cutoff and k-meshes, with no correction. The electrons' responses are plain r²SCAN's. The spectrum is of independent electrons on a finer mesh, with the empty bands raised by HSE06's shift. Tauc's line is fitted where α is 30,000 to 200,000 per cm, and no gap is given where it ends well below the cells' lowest transitions. The index is at 633 nm, from ε∞ in a finite field, with that spectrum's dispersion.", "check_against_measurements": {"summary": "Against measurements on dense films and bulk glasses of oxides and oxynitrides, this method's mean error, and its root-mean-square error in a change, were: density 1% low and 5% (45 cases); Young's modulus 18% low and 21% (29 cases); index 1% high and 3% (34 cases); dielectric constant κ 3% low and 37% (76 cases); Tauc gap 13% low and 23% (31 cases, and 1 with no value). Over amorphous materials of all sorts, they were 1% high and 2% for 50 bond lengths, and 1% high and 13% for 53 coordination numbers. No formation energy or thermal conductivity was compared.", "properties": {"density": {"bar": "met", "least_change_taken_as_resolved": "12%"}, "Young's modulus": {"bar": "missed, with an error in a change of 21% (23% among films), against a bar of 11% and 64% for predicting no change", "least_change_taken_as_resolved": "26%"}, "refractive index": {"bar": "missed, with an error in a change of 4.1% among films, against a bar of 3.5% and 19% for predicting no change", "least_change_taken_as_resolved": "7%"}, "dielectric constant κ": {"bar": "missed, with an error in a change of 37% (45% among films), against a bar of 15% and 90% for predicting no change", "least_change_taken_as_resolved": "57%"}, "Tauc gap": {"bar": "missed, with an error in a change of 23%, against a bar of 9% and 39% for predicting no change", "least_change_taken_as_resolved": "26%"}, "mean bond length": {"bar": "missed, with an error in a change of 2.7% among films, against a bar of 2% and 22% for predicting no change", "least_change_taken_as_resolved": "4%"}, "mean coordination number": {"bar": "missed, with an error in a change of 13% (15% among films), against a bar of 10% and 69% for predicting no change", "least_change_taken_as_resolved": "17%"}}}, "density_g_per_cm3": {"mean": 2.854, "standard_error": 0.091, "cells": 6}, "youngs_modulus_gpa": {"mean": 53.88, "standard_error": 5.448, "cells": 6}, "refractive_index": {"mean": 1.517, "standard_error": 0.019, "cells": 4}, "static_dielectric_constant": {"mean": 4.415, "standard_error": 0.182, "cells": 4}, "tauc_gap_ev": {"mean": 5.683, "standard_error": 0.165, "cells": 4}, "mean_coordination": {"mean": 4.015, "standard_error": 0.013, "cells": 6}, "mean_bond_length_angstrom": {"mean": 1.683, "standard_error": 0.001, "cells": 6}, "formation_energy_ev_per_atom": {"mean": -2.349, "standard_error": 0.007, "cells": 6}, "reuss_lower_bound_on_youngs_modulus_gpa": 45.514, "neighbours": {"Ge": {"O": {"number": 4.042, "median_distance_angstrom": 1.749}}, "O": {"Ge": {"number": 0.97, "median_distance_angstrom": 1.749}, "Si": {"number": 1.038, "median_distance_angstrom": 1.622}}, "Si": {"O": {"number": 3.99, "median_distance_angstrom": 1.622}}}, "spectrum": {"note": "Near and below the gap it includes the defect states that so fast a quench leaves.", "photon_energy_ev": [4.7, 5.2, 5.7, 6.2, 6.7, 7.2, 7.7, 8.2, 8.7], "epsilon_2": [0.0, 0.002, 0.034, 0.082, 0.241, 0.578, 0.779, 0.925, 0.969]}, "notes_on_the_results": {"remarks": ["HSE06's highest filled and lowest empty levels at Γ, which may be a defect's, lie 5.18, 5.40, 5.62, 4.85 eV apart in the cells. It puts the six levels on each side of the gap 1.32 eV further apart, on average, than r²SCAN does.", "Tauc's line is fitted to the cells' mean r²SCAN spectrum of independent electrons, raised by that much, where α is 30,000 to 200,000 cm⁻¹. α first reaches 10,000 cm⁻¹ at 5.90 eV and 100,000 cm⁻¹ at 7.10 eV.", "The cells' own indices are 1.466, 1.560, 1.514, 1.528, and those cells' mean density is 2.802 g/cm³."]}, "run_times": ["melt and quench on the learned potential PET-MAD-S 1.6 (with VASP's single points, to correct its pressure), 6 runs (99 to 102 atoms): 4,072 to 9,634 s each on 4 vCPUs (AMD EPYC, Intel Xeon).", "r²SCAN+rVV10 relaxation in VASP, 6 runs (99 to 102 atoms): 577 to 1,751 s each on 16 vCPUs (AMD EPYC, Intel Xeon).", "r²SCAN response to a field in VASP, 4 runs (99 to 102 atoms): 1,279 to 3,239 s each on 16 vCPUs (AMD EPYC, Intel Xeon).", "r²SCAN response to a field in VASP (again, by damped steps, as the Born charges had missed their sum rule), 3 runs (99 atoms): 2,596 to 4,060 s each on 16 vCPUs (AMD EPYC).", "r²SCAN+rVV10 force constants in VASP, 4 runs (99 to 102 atoms): 1,189 to 2,217 s each on 16 vCPUs (AMD EPYC, Intel Xeon).", "r²SCAN+rVV10 elastic constants in VASP, 6 runs (99 to 102 atoms): 1,390 to 2,364 s each on 16 vCPUs (AMD EPYC, Intel Xeon).", "HSE06 levels in VASP, 4 runs (99 to 102 atoms): 240 to 327 s each on 16 vCPUs (AMD EPYC, Intel Xeon).", "r²SCAN optical spectrum in VASP, 4 runs (99 to 102 atoms): 701 to 1,272 s each on 16 vCPUs (AMD EPYC)."]}